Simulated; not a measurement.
{"formula": "C9H11NO5", "space_group": "P2_1", "property": "electric field gradients and quadrupole couplings", "method": {"name": "r²SCAN+rVV10", "program": "dft", "known_error": "In our tests on 74 crystals, 83 quadrupole couplings of various elements lay typically 10% from the measured ones, and within 25% four times in five, though small ones can be far off."}, "notes": ["The gradients are for atoms at rest. Vzz is the tensor's principal value of largest size. A coupling is the size of eQVzz/h, for the isotope's tabulated quadrupole moment Q (Stone, IAEA, INDC(NDS)-0833, 2021). A site's number counts its element's sites in the structure's order.", "Our tests had no ²H, and no ¹⁴N in a molecule. Where water or a CH₃, NH₃ or NH₄ group turns, a measured coupling is an average, and can be far smaller.", "The remaining notes are on the crystal's structure and ground state.", "In a crystal of molecules, the gap in r²SCAN+rVV10 was typically 35 to 45% narrower than by G₀W₀ in our tests."], "caution": "Some of these results are doubtful; see the notes after them.", "structure": {"cell": {"a": 8.132, "b": 6.168, "c": 9.223, "beta": 108.49}, "sites": [["C", "2a", 0.02, 0, 0.1683], ["C", "2a", 0.0319, 0.7889, 0.2546], ["C", "2a", 0.1032, 0.2761, 0.5579], ["C", "2a", 0.1427, 0.6222, 0.8829], ["C", "2a", 0.1665, 0.7885, 0.4147], ["C", "2a", 0.2921, 0.3, 0.8211], ["C", "2a", 0.3007, 0.5439, 0.8472], ["C", "2a", 0.4394, 0.4052, 0.3052], ["C", "2a", 0.4444, 0.2149, 0.775], ["H", "2a", 0.0575, 0.6596, 0.1837], ["H", "2a", 0.1419, 0.0845, 0.185], ["H", "2a", 0.1358, 0.7956, 0.9019], ["H", "2a", 0.2412, 0.6395, 0.4372], ["H", "2a", 0.25, 0.9302, 0.4359], ["H", "2a", 0.2968, 0.2161, 0.9273], ["H", "2a", 0.306, 0.6263, 0.7442], ["H", "2a", 0.3104, 0.448, 0.2308], ["H", "2a", 0.4184, 0.5868, 0.9394], ["H", "2a", 0.4576, 0.46, 0.4214], ["H", "2a", 0.4593, 0.2309, 0.3037], ["O", "2a", 0.0667, 0.7959, 0.5203], ["O", "2a", 0.0892, 0.4896, 0.9889], ["O", "2a", 0.2154, 0.2844, 0.4965], ["O", "2a", 0.4297, 0.0019, 0.7496], ["O", "2a", 0.4325, 0.8235, 0.2273], ["N", "2a", 0.127, 0.2439, 0.7091]], "relaxed_in": "r²SCAN+rVV10", "starting_structure": "a measured one from the Crystallography Open Database"}, "values": {"sites": {"C1": {"Vzz_1e21_V_per_m2": 3.74, "asymmetry": 0.18}, "C2": {"Vzz_1e21_V_per_m2": 2.94, "asymmetry": 0.51}, "C3": {"Vzz_1e21_V_per_m2": -2.5, "asymmetry": 0.79}, "C4": {"Vzz_1e21_V_per_m2": 3.79, "asymmetry": 0.22}, "C5": {"Vzz_1e21_V_per_m2": 4.99, "asymmetry": 0.37}, "C6": {"Vzz_1e21_V_per_m2": 2.59, "asymmetry": 0.42}, "C7": {"Vzz_1e21_V_per_m2": -0.74, "asymmetry": 0.98}, "C8": {"Vzz_1e21_V_per_m2": 5.15, "asymmetry": 0.05}, "C9": {"Vzz_1e21_V_per_m2": 3.44, "asymmetry": 0.93}, "H1": {"Vzz_1e21_V_per_m2": 2.53, "asymmetry": 0.03, "isotope": "2H", "quadrupole_coupling_size_MHz": 0.175, "highest_NQR_line_MHz": 0.133}, "H2": {"Vzz_1e21_V_per_m2": 2.76, "asymmetry": 0.08, "isotope": "2H", "quadrupole_coupling_size_MHz": 0.191, "highest_NQR_line_MHz": 0.147}, "H3": {"Vzz_1e21_V_per_m2": 2.77, "asymmetry": 0.06, "isotope": "2H", "quadrupole_coupling_size_MHz": 0.191, "highest_NQR_line_MHz": 0.147}, "H4": {"Vzz_1e21_V_per_m2": 2.71, "asymmetry": 0.07, "isotope": "2H", "quadrupole_coupling_size_MHz": 0.187, "highest_NQR_line_MHz": 0.144}, "H5": {"Vzz_1e21_V_per_m2": 2.7, "asymmetry": 0.06, "isotope": "2H", "quadrupole_coupling_size_MHz": 0.186, "highest_NQR_line_MHz": 0.142}, "H6": {"Vzz_1e21_V_per_m2": 2.6, "asymmetry": 0.05, "isotope": "2H", "quadrupole_coupling_size_MHz": 0.179, "highest_NQR_line_MHz": 0.137}, "H7": {"Vzz_1e21_V_per_m2": 2.76, "asymmetry": 0.02, "isotope": "2H", "quadrupole_coupling_size_MHz": 0.191, "highest_NQR_line_MHz": 0.144}, "H8": {"Vzz_1e21_V_per_m2": 2.72, "asymmetry": 0.09, "isotope": "2H", "quadrupole_coupling_size_MHz": 0.188, "highest_NQR_line_MHz": 0.145}, "H9": {"Vzz_1e21_V_per_m2": 2.81, "asymmetry": 0.03, "isotope": "2H", "quadrupole_coupling_size_MHz": 0.195, "highest_NQR_line_MHz": 0.147}, "H10": {"Vzz_1e21_V_per_m2": 2.76, "asymmetry": 0.07, "isotope": "2H", "quadrupole_coupling_size_MHz": 0.191, "highest_NQR_line_MHz": 0.147}, "H11": {"Vzz_1e21_V_per_m2": 2.72, "asymmetry": 0.1, "isotope": "2H", "quadrupole_coupling_size_MHz": 0.188, "highest_NQR_line_MHz": 0.145}, "O1": {"Vzz_1e21_V_per_m2": 15.6, "asymmetry": 0.69, "isotope": "17O", "quadrupole_coupling_size_MHz": 9.65, "highest_NQR_line_MHz": 2.69}, "O2": {"Vzz_1e21_V_per_m2": -20.3, "asymmetry": 0.3, "isotope": "17O", "quadrupole_coupling_size_MHz": 12.5, "highest_NQR_line_MHz": 3.7}, "O3": {"Vzz_1e21_V_per_m2": -12.1, "asymmetry": 0.59, "isotope": "17O", "quadrupole_coupling_size_MHz": 7.52, "highest_NQR_line_MHz": 2.13}, "O4": {"Vzz_1e21_V_per_m2": 15.6, "asymmetry": 0.4, "isotope": "17O", "quadrupole_coupling_size_MHz": 9.64, "highest_NQR_line_MHz": 2.81}, "O5": {"Vzz_1e21_V_per_m2": -14.8, "asymmetry": 0.03, "isotope": "17O", "quadrupole_coupling_size_MHz": 9.19, "highest_NQR_line_MHz": 2.76}, "N": {"Vzz_1e21_V_per_m2": -10.3, "asymmetry": 0.07, "Vzz_axis": "along b", "isotope": "14N", "quadrupole_coupling_size_MHz": 5.1, "highest_NQR_line_MHz": 3.91}}}, "ground_state": {"method": "r²SCAN+rVV10", "program": "dft", "energy_above_hull_meV_per_atom": 261, "magnetic_order": "none"}, "notes_on_the_results": {"notes": ["Among the atoms of N, Vzz lies along 2 different directions.", "By Löwdin's projections, N's p orbital along the axis of Vzz holds 1.63 electrons, and the two across it 1.16 each on average. These counts move charge from anions to cations, so they compare only between sites with like neighbours, and to about 0.03 electron. In our tests such counts followed large changes of a gradient, but not always those of about 10%.", "Where the asymmetry is near 1, Vzz's sign and axis say little."]}, "run_times": {"this_property": ["r²SCAN+rVV10 single point with electric field gradients (52 atoms, 96 k-points): 26 s on 16 vCPUs (AMD EPYC).", "r²SCAN+rVV10 single point (52 atoms, 96 k-points): 31 s on 16 vCPUs (AMD EPYC).", "Together these used 15 vCPU-minutes."]}}